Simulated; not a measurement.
{"formula": "Cu3SbSe4", "space_group": "I-42m", "property": "the elastic constants, and the bulk, shear and Young's moduli, in a hybrid", "method": {"name": "small strains in a hybrid, starting from the crystal as relaxed in r²SCAN0", "program": "dft", "run_in": "r²SCAN0", "as_run": ["The DFT code strained the relaxed crystal in r²SCAN0. Its stresses are corrected for a coarse k-mesh by runs of r²SCAN. r²SCAN has next to no gap there, so that correction is rough. With unscreened exchange a metal's shear constants may be further off."], "in_general": "The crystal is strained slightly along each independent direction, in the hybrid that relaxed it and its own magnetic order. Each cell's atoms are relaxed on a coarse k-mesh, and r²SCAN's change of stress on a fine one corrects for that, except in a magnetic or correlated insulator, or where a strain nearly closes r²SCAN's gap. The moduli are Hill's means at 0 K. The DFT code relaxes the crystal and each strained cell's atoms, and gives the stresses. Our own scripts combine them and fit the constants."}, "caution": "Some of these results are doubtful; see the notes after them.", "structure": {"cell": {"a": 5.653, "c": 11.281}, "sites": [["Cu", "2a", 0, 0, 0], ["Cu", "4d", 0, 0.5, 0.25], ["Sb", "2b", 0, 0, 0.5], ["Se", "8i", 0.2437, 0.2437, 0.1302]], "relaxed_in": "r²SCAN0", "starting_structure": "a measured one from the Crystallography Open Database"}, "values": {"bulk_modulus_in_GPa": 64, "shear_modulus_in_GPa": 28, "Young's_modulus_in_GPa": 73}, "notes_on_the_results": {"notes": ["The DFT code strained the relaxed crystal in r²SCAN0. Its stresses are corrected for a coarse k-mesh by runs of r²SCAN. r²SCAN has next to no gap there, so that correction is rough. With unscreened exchange a metal's shear constants may be further off.", "Elastic constants in GPa (atoms relaxed under strains of about 2%, x along a and y in the plane of a and b): C₁₁ = 85.1, C₁₂ = 52.5, C₁₃ = 52.3, C₃₃ = 87.8, C₄₄ = 39.4, C₆₆ = 40.2.", "A polycrystal, by Hill's mean: bulk modulus 63.6 GPa, shear modulus 28.1 GPa, Young's modulus 73.5 GPa, Poisson's ratio 0.31.", "With 147 k-points on the coarse mesh in place of 75, the bulk and shear moduli are 63.8 and 28.0 GPa, and single strains' stiffnesses move by up to 2%.", "Held at the hybrid's lattice and not its own, and with its atoms relaxed, r²SCAN gives a bulk modulus of 66.7 GPa and a shear modulus of 23.7 GPa."], "on_the_method": {"caveats": ["With 147 k-points on the coarse mesh in place of 75, the bulk and shear moduli are 63.8 and 28.0 GPa, and single strains' stiffnesses move by up to 2%."]}}, "run_times": {"this_calculation": ["r²SCAN relaxation in a fixed cell for the elastic constants, 5 runs (8 atoms, 12×12×12 k-mesh): from 2.4 min (5 steps) to 9.0 min (6 steps) on 16 vCPUs, summing to 22 min.", "r²SCAN0 relaxation in a fixed cell for the elastic constants, 4 runs (8 atoms, 75 k-points): from 5.1 min (5 steps) to 15 min (7 steps) on 16 vCPUs, summing to 36 min.", "r²SCAN single point for the elastic constants, 8 runs (8 atoms): from 12 s (75 k-points) to 28 s (147 k-points) on 4 vCPUs (Intel Xeon), summing to 2.5 min.", "r²SCAN single point for the elastic constants, 4 runs (8 atoms, 12×12×12 k-mesh): 41 to 67 s each on 16 vCPUs, summing to 3.3 min.", "r²SCAN0 single point for the elastic constants, 4 runs (8 atoms, 147 k-points): 2.8 to 5.8 min each on 16 vCPUs, summing to 17 min.", "Together these used 21 vCPU-hours."]}}